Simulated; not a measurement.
{"formula": "TiAsTe", "space_group": "Immm", "property": "orbital make-up of the electronic states", "method": {"name": "r²SCAN, with Löwdin's projections of the states", "program": "our DFT code", "known_error": "In our tests on 61 crystals, our DFT code and VASP agreed within 0.05 eV on a centre and 1 point on a share nine times in ten, but another choice of orbitals often changes a share by 10 to 60% of itself, and typically moves a centre by 0.1 eV, or by 0.3 for an early metal's d and 0.7 for a metal's p."}, "notes": ["Our DFT code projects the states on free atoms' orbitals, made orthogonal by Löwdin's method, and our own script averages over energy, so counts and shares are approximate.", "A shell's centre is the mean energy of the middle 80% of its filled states, over all its element's atoms, and its marks are the means around their 10% and 90% points. Its count includes its share of the bonds, so a formally empty shell has one too.", "Energies are from the Fermi level, and states are counted down to −17 eV. A shell may have gaps between its marks, so its centre is a mean and needn't be a level. Weight in a distant band can pull a mark far out, and the centre too.", "Densities of states are of both spins, and are converged to about 5%, except beside narrow peaks and in dips. Those at the Fermi level are averaged over about 0.1 eV, so beside a steep edge they take in its tail.", "The rest of the states lies in shells that aren't named, such as most elements' outer s, or in no orbital, as between the atoms. Most metals' empty p shells aren't projected on, so their neighbours' counts and shares take in part of that weight.", "These states are calculated without spin–orbit coupling, which would split Te 5p."], "structure": {"cell": {"a": 3.597, "b": 5.266, "c": 12.853}, "sites": [["Ti", "4i", 0, 0, 0.3823], ["As", "4g", 0, 0.2469, 0], ["Te", "4j", 0.5, 0, 0.2107]], "relaxed_in": "r²SCAN", "starting_structure": "a measured one from the Crystallography Open Database"}, "values": {"filled_shells": {"Ti 3d": {"electrons_per_atom": 2.9, "centre_eV": -1.99, "lower_mark_eV": -6.1, "upper_mark_eV": -0.5}, "As 4s": {"electrons_per_atom": 1.7, "centre_eV": -11.05, "lower_mark_eV": -13.1, "upper_mark_eV": -6.3}, "As 4p": {"electrons_per_atom": 3.6, "centre_eV": -3.3, "lower_mark_eV": -7.3, "upper_mark_eV": -1.2}, "Te 5s": {"electrons_per_atom": 1.8, "centre_eV": -11.59, "lower_mark_eV": -13.1, "upper_mark_eV": -7.9}, "Te 5p": {"electrons_per_atom": 4.2, "centre_eV": -3.31, "lower_mark_eV": -6.0, "upper_mark_eV": -1.2}}, "states_at_the_fermi_level_per_eV_per_atom": 0.12, "mean_states_per_eV_per_atom_in_ranges_from_the_fermi_level": {"−1.5 to 0 eV": 0.56, "−0.3 to 0 eV": 0.2, "0 to 0.3 eV": 0.14, "0 to 1.5 eV": 0.65}, "shares_at_the_fermi_level_percent": {"Ti 3d": 55, "Te 5p": 26, "As 4p": 16, "As 4s": 1, "the rest": 2}, "states_at_the_fermi_level_per_eV_per_atom_of_its_element": {"Ti 3d": 0.19, "As 4s": 0.002, "As 4p": 0.056, "Te 5s": 0.001, "Te 5p": 0.089}}, "ground_state": {"method": "r²SCAN", "program": "our DFT code", "energy_above_hull_meV_per_atom": 14, "magnetic_order": "none"}, "notes_on_the_results": {"notes": ["Within 1.5 eV of the Fermi level the density of states, per eV and atom and averaged over about 0.1 eV, is highest (1.25) at +1.35 eV. Within 1.5 eV of the Fermi level it is lowest (0.11) at +0.05 eV."]}, "run_times": {"this_property": ["Our DFT code, r²SCAN single point with density of states (6 atoms, 10×10×10 k-mesh, 19×19×19 k-mesh for the density of states): 30 s on 16 vCPUs (AMD EPYC)."]}}